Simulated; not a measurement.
{"formula": "TiPd3Be2", "space_group": "P4/mmm", "property": "Bader charges", "method": {"name": "r²SCAN, with Bader's analysis of the density", "program": "our DFT code", "known_error": "In our tests on over 100 crystals, our DFT code's and VASP's mean charges of an element differed by 0.01 e in the median, and by about 0.3 e at most, in perchlorates, where our DFT code's match a calculation with all the electrons."}, "notes": ["A Bader charge is not an oxidation state: in a salt it's usually smaller, and in an alloy it also counts how the atoms share the space.", "Our own script averages the atoms' charges, and gives any maximum of the density on a bond between two like atoms of a non-metal or metalloid to those atoms.", "Electrons between the atoms, as in an electride, count as an atom's unless the density has a maximum there.", "The remaining notes are on the crystal's structure and ground state.", "r²SCAN can give a metal moments that are too large, or that the real one lacks, and can choose the wrong order."], "caution": "The crystal's structure or ground state is in some doubt; see the notes after the results.", "structure": {"cell": {"a": 2.786, "c": 9.674}, "sites": [["Ti", "1a", 0, 0, 0], ["Pd", "1d", 0.5, 0.5, 0.5], ["Pd", "2h", 0.5, 0.5, 0.2048], ["Be", "2g", 0, 0, 0.3493]], "relaxed_in": "r²SCAN", "starting_structure": "a calculated one from the Open Quantum Materials Database"}, "values": {"mean_charges_e": {"Ti": 1.27, "Pd": -1.44, "Be": 1.52}, "mean_basin_volumes_Å3": {"Ti": 10.7, "Pd": 19.8, "Be": 2.5}}, "ground_state": {"method": "r²SCAN", "program": "our DFT code", "energy_above_hull_meV_per_atom": 0, "magnetic_order": "antiferromagnetic", "kind_of_order_is_decided_in_this_method": false}, "notes_on_the_results": {"notes": ["The remaining notes are on the crystal's structure and ground state.", "The magnetic order is undecided, since the lowest states are too close to rank with confidence."]}, "run_times": {"this_property": ["Our DFT code, r²SCAN single point with Bader charges (12 atoms, 1,024 k-points, spin-polarised): 26 s on 16 vCPUs (Intel Xeon)."]}}